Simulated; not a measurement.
{"formula": "Cs2ZrF6", "space_group": "P-3m1", "property": "phonon spectrum", "method": {"name": "harmonic phonons by finite displacements in r²SCAN", "program": "The DFT code for the forces and phonopy 4.13 for the interpolation, with our own scripts for the force constants and sums", "known_error": "In our tests of r²SCAN on insulators without moments, the highest optical frequency at Γ, without any longitudinal shift, was typically 1.3% from the measured one (91 crystals) and the entropy at 298 K 1.2% (62), with nine in ten within about 6 and 4%, but one soft polar mode was 30% too low."}, "notes": ["The force constants are from frozen waves at 6 distinct wavevectors, on a superlattice that is at least 12 Å across.", "The LO–TO splitting is from Born charges and ε∞ found by perturbation theory with r²SCAN.", "The sums over the modes are given whether or not the crystal survives to each temperature, and leave out anharmonicity and thermal expansion.", "An instability between the calculated wavevectors could be missed, as could a weak one to a uniform strain.", "The Debye temperature is that of a Debye spectrum with the same mean frequency, and can lie far from the usual one, which rests on the sound waves.", "The dispersion's lines are in the reciprocal axes of the conventional cell, and run from Γ up to the wave that doubles the primitive cell. A point with * is interpolated, which is least sure for the lowest branches, and can make a real mode imaginary. At ζ = 0 the longitudinal modes have their shift for that direction.", "The remaining notes are on the crystal's structure and ground state.", "The gap of a halide in r²SCAN is typically 25 to 35% too narrow, by our tests."], "caution": "The crystal's structure or ground state is in some doubt; see the notes after the results.", "values": {"has_imaginary_modes": false, "highest_frequency_cm-1": 570, "optical_frequencies_at_gamma_cm-1": [57, 67, 67, 71, 72, 77, 77, 84, 84, 132, 132, 150, 168, 212, 212, 224, 224, 236, 455, 455, 478, 491, 491, 569], "frequencies_at_zone_boundary_cm-1": {"M": [41, 45, 48, 51, 54, 65, 75, 83, 83, 87, 87, 88, 129, 137, 159, 162, 215, 219, 235, 236, 238, 455, 463, 471, 492, 558, 569], "L": [45, 45, 51, 52, 67, 73, 76, 79, 82, 85, 88, 94, 98, 107, 152, 204, 213, 217, 226, 243, 245, 460, 476, 482, 491, 500, 567], "A": [50, 50, 57, 57, 60, 72, 75, 75, 81, 81, 81, 82, 103, 103, 144, 214, 214, 220, 221, 231, 231, 460, 460, 482, 482, 537, 569]}, "dispersion_cm-1": {"(ζ, 0, 0)": {"ζ = 0": [0, 0, 0, 57, 67, 67, 71, 72, 77, 77, 84, 117, 132, 132, 150, 168, 212, 224, 224, 236, 237, 455, 455, 478, 491, 567, 569], "ζ = 1/4*": [24, 26, 47, 55, 62, 63, 69, 74, 78, 82, 86, 109, 130, 134, 155, 165, 213, 222, 230, 236, 238, 455, 459, 474, 492, 563, 569], "ζ = 1/2": [41, 45, 48, 51, 54, 65, 75, 83, 83, 87, 87, 88, 129, 137, 159, 162, 215, 219, 235, 236, 238, 455, 463, 471, 492, 558, 569]}, "(ζ, ζ, 0)": {"ζ = 0": [0, 0, 0, 57, 67, 67, 71, 72, 77, 77, 84, 117, 132, 132, 150, 168, 212, 224, 224, 236, 237, 455, 455, 478, 491, 567, 569], "ζ = 1/3*": [46, 46, 46, 55, 58, 58, 83, 83, 83, 84, 85, 85, 133, 133, 161, 162, 216, 216, 235, 237, 237, 458, 458, 461, 531, 531, 569], "ζ = 1/2": [41, 45, 48, 51, 54, 65, 75, 83, 83, 87, 87, 88, 129, 137, 159, 162, 215, 219, 235, 236, 238, 455, 463, 471, 492, 558, 569]}, "(0, 0, ζ)": {"ζ = 0": [0, 0, 0, 57, 67, 67, 71, 77, 77, 84, 84, 96, 132, 132, 150, 205, 212, 212, 224, 224, 236, 455, 455, 491, 491, 549, 569], "ζ = 1/4": [29, 29, 43, 59, 64, 64, 73, 73, 76, 83, 83, 93, 120, 120, 147, 208, 213, 213, 228, 228, 233, 457, 457, 487, 487, 542, 570], "ζ = 1/2": [50, 50, 57, 57, 60, 72, 75, 75, 81, 81, 81, 82, 103, 103, 144, 214, 214, 220, 221, 231, 231, 460, 460, 482, 482, 537, 569]}}, "density_of_states": {"bin_width_cm-1": 40, "percent_of_modes": [3, 27, 17, 7, 3, 17, 3, 0, 0, 0, 0, 9, 7, 2, 4]}, "mean_frequency_cm-1": 204, "mean_frequency_by_element_cm-1": {"Cs": 61, "Zr": 232, "F": 248}, "debye_temperature_of_the_mean_frequency_K": 392, "widest_gap_cm-1": 209, "branch_groups": [{"branches": 14, "range_cm-1": [0, 137], "kinetic_energy_percent": {"F": 47, "Cs": 43}}, {"branches": 7, "range_cm-1": [144, 246], "kinetic_energy_percent": {"F": 89, "Zr": 10}}, {"branches": 6, "range_cm-1": [455, 570], "kinetic_energy_percent": {"F": 85, "Zr": 15}}], "zero_point_energy_meV_per_atom": 38.0, "vibrational_free_energy_meV_per_atom": {"50 K": 37, "100 K": 31, "200 K": 9, "298 K": -23, "600 K": -162, "1000 K": -405}, "vibrational_entropy_J_per_K_mol_atoms": {"50 K": 6.3, "100 K": 14.9, "200 K": 27.1, "298 K": 35.5, "600 K": 51.9, "1000 K": 64.4}, "isochoric_heat_capacity_J_per_K_mol_atoms": {"50 K": 9.5, "100 K": 15.1, "200 K": 20.0, "298 K": 22.2, "600 K": 24.1, "1000 K": 24.6}, "isochoric_specific_heat_at_298_K_J_per_g_K": 0.424, "mean_on_site_force_constant_N_per_m": {"Cs": 33, "Zr": 475, "F": 101}, "rms_displacement_along_one_axis_at_298_K_Å": {"Cs": 0.144, "Zr": 0.119, "F": 0.173}, "rms_displacement_along_one_axis_at_0_K_Å": {"Cs": 0.048, "Zr": 0.042, "F": 0.078}, "rms_displacement_by_axis_at_298_K_Å": {"Cs": {"c": 0.152, "perpendicular to c": 0.141}, "Zr": {"c": 0.128, "perpendicular to c": 0.114}, "F": {"c": 0.177, "perpendicular to c": 0.17}}}, "structure": {"cell": {"a": 6.4, "c": 4.977}, "sites": [["Cs", "2d", "1/3", "2/3", 0.3023], ["Zr", "1a", 0, 0, 0], ["F", "6i", 0.1521, 0.8479, 0.7771]], "relaxed_in": "r²SCAN", "starting_structure": "a measured one from the Crystallography Open Database"}, "ground_state": {"method": "r²SCAN", "program": "dft", "energy_above_hull_meV_per_atom": 0, "magnetic_order": "none"}, "notes_on_the_results": {"notes": ["The optical frequencies at Γ are without the shift of the longitudinal modes, which takes none above the highest.", "The zone's boundary is listed only where a wave doubles the cell. The softest mode there has 47% of its kinetic energy on Cs, 27% on F and 26% on Zr, and moves the atoms mostly perpendicular to c.", "The remaining notes are on the crystal's structure and ground state.", "Learned potentials relaxed some other structures of this formula and put them higher, and DFT didn't calculate them, so one may still be lower."]}, "run_times": {"this_property": ["r²SCAN single point, 9 runs (9 atoms, 96 k-points): 8 to 17 s each on 4 vCPUs (AMD EPYC), summing to 2.2 min.", "r²SCAN single point, 34 runs: from 6 s (18 atoms, 48 k-points) to 22 s (36 atoms, 24 k-points) on 16 vCPUs (AMD EPYC), summing to 7.4 min.", "r²SCAN DFPT permittivity and Born charges with their ground state (9 atoms, 60 k-points, further k-points of its own for the field's response): 12 s on 4 vCPUs (AMD EPYC).", "phonopy, phonon spectrum and thermal properties from given force constants (9 atoms): 3 s on 4 vCPUs (AMD EPYC).", "phonopy, phonon density of states from given force constants (9 atoms): 2 s on 4 vCPUs (AMD EPYC).", "phonopy, phonon dispersion from given force constants (9 atoms): 2 s on 4 vCPUs (AMD EPYC).", "Together these used 2.1 vCPU-hours."]}}